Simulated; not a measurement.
{"formula": "K3TeF", "space_group": "Pm-3m", "property": "electric field gradients and quadrupole couplings", "method": {"name": "r²SCAN+rVV10", "program": "dft", "known_error": "In our tests on 74 crystals, 83 quadrupole couplings of various elements lay typically 10% from the measured ones, and within 25% four times in five, though small ones can be far off."}, "notes": ["The gradients are for atoms at rest. Vzz is the tensor's principal value of largest size. A coupling is the size of eQVzz/h, for the isotope's tabulated quadrupole moment Q (Stone, IAEA, INDC(NDS)-0833, 2021).", "Spin–orbit coupling is left out, which can move the gradients at and beside Te. In our tests it moved some heavy elements' by next to nothing, and Bi's in Bi₂Se₃ by over half.", "The remaining notes are on the crystal's structure and ground state.", "The gap in r²SCAN+rVV10 is typically 20 to 30% too narrow, by our tests.", "With spin–orbit coupling a gap in r²SCAN+rVV10 is usually too narrow, so it needn't be nearer the real one than the gap without."], "structure": {"cell": {"a": 5.212}, "sites": [["K", "3c", 0, 0.5, 0.5], ["Te", "1a", 0, 0, 0], ["F", "1b", 0.5, 0.5, 0.5]], "relaxed_in": "r²SCAN+rVV10", "starting_structure": "a calculated one from the Open Quantum Materials Database"}, "values": {"sites": {"K": {"Vzz_1e21_V_per_m2": -1.8, "asymmetry": 0.0, "Vzz_axis": "along ⟨100⟩ (towards a neighbouring F)", "isotope": "39K", "quadrupole_coupling_size_MHz": 2.63, "highest_NQR_line_MHz": 1.31}, "Te": {"Vzz_1e21_V_per_m2": 0.0}, "F": {"Vzz_1e21_V_per_m2": 0.0}}}, "ground_state": {"method": "r²SCAN+rVV10", "program": "dft", "energy_above_hull_meV_per_atom": 0, "magnetic_order": "none"}, "notes_on_the_results": {"notes": ["Among the atoms of K, Vzz lies along 3 different directions."]}, "run_times": {"this_property": ["r²SCAN+rVV10 single point with electric field gradients (5 atoms, 256 k-points): 8 s on 4 vCPUs (Intel Xeon)."]}}